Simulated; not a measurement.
{"material": "amorphous Ga₄₆Zn₃₈Ge₁₆ oxide", "family": "amorphous oxide semiconductors", "design": {"base": "Ga", "second": "Zn", "second_percent": 38, "third": "Ge", "third_percent": 16, "fourth": null, "fourth_percent": 0}, "nominal_atomic_percent": {"Ga": 19.25, "Ge": 6.69, "O": 58.16, "Zn": 15.9}, "method": "One cell of this glass, which learned potentials quenched from the melt and DFT then relaxed. One cell's values scatter about the glass's. Springs kept the hot anions from pairing. So fast a quench leaves more disorder than a real glass has, and the composition may really crystallise or unmix. VASP then calculated the cells in r²SCAN+rVV10 at one k-point, without spin. A cell counts as relaxed if no force is over 0.15 eV/Å. A learned potential proposes how the ions follow a strain or a field, and directions in which it slides are pinned. That can leave one cell's modulus a fifth too high. The moduli are Voigt's averages, an upper bound. Neighbours are counted within 1.32 times the cation's usual distance to its three nearest anions, and their means are over the cations. The mean bond length averages each kind of bond's median. The formation energy is from the elements' crystals and molecules, whose runs had their own cutoff and k-meshes, with no correction. The electrons' responses are plain r²SCAN's. The spectrum is of independent electrons on a finer mesh, with the empty bands raised by HSE06's shift. Tauc's line is fitted where α is 30,000 to 200,000 per cm, and no gap is given where it ends well below the cells' lowest transitions. The index is at 633 nm, from ε∞ in a finite field, with that spectrum's dispersion.", "check_against_measurements": {"summary": "Against measurements on dense films and bulk glasses of oxides and oxynitrides, this method's mean error, and its root-mean-square error in a change, were: density 1% low and 5% (45 cases); Young's modulus 18% low and 21% (29 cases); index 1% high and 3% (34 cases); dielectric constant κ 3% low and 37% (76 cases); Tauc gap 13% low and 23% (31 cases, and 1 with no value). Over amorphous materials of all sorts, they were 1% high and 2% for 50 bond lengths, and 1% high and 13% for 53 coordination numbers. No formation energy or thermal conductivity was compared.", "properties": {"density": {"bar": "met", "least_change_taken_as_resolved": "12%"}, "Young's modulus": {"bar": "missed, with an error in a change of 21% (23% among films), against a bar of 11% and 64% for predicting no change", "least_change_taken_as_resolved": "26%"}, "refractive index": {"bar": "missed, with an error in a change of 4.1% among films, against a bar of 3.5% and 19% for predicting no change", "least_change_taken_as_resolved": "7%"}, "dielectric constant κ": {"bar": "missed, with an error in a change of 37% (45% among films), against a bar of 15% and 90% for predicting no change", "least_change_taken_as_resolved": "57%"}, "mean bond length": {"bar": "missed, with an error in a change of 2.7% among films, against a bar of 2% and 22% for predicting no change", "least_change_taken_as_resolved": "4%"}, "mean coordination number": {"bar": "missed, with an error in a change of 13% (15% among films), against a bar of 10% and 69% for predicting no change", "least_change_taken_as_resolved": "17%"}}}, "atoms_in_the_cell": {"Ga": 20, "Ge": 7, "O": 61, "Zn": 17}, "density_g_per_cm3": 5.203, "youngs_modulus_gpa": 88.611, "mean_coordination": 4.523, "mean_bond_length_angstrom": 1.922, "formation_energy_ev_per_atom": -1.828, "static_dielectric_constant": 12.042, "refractive_index": 1.903, "bulk_modulus_gpa": 93.193, "shear_modulus_gpa": 33.026, "electronic_dielectric_constant": 3.507, "hse06_gap_between_levels_at_gamma_ev": 3.3, "failures": [], "structure_from_the_learned_potential": {"cubic_cell_side_angstrom": 10.864, "positions_angstrom": {"Ga": [[3.758, 1.387, 7.22], [2.158, 5.614, 6.173], [5.781, 10.126, 5.845], [5.997, 3.022, 10.672], [6.554, 5.948, 10.308], [1.57, 1.838, 9.06], [3.41, 8.327, 6.185], [4.318, 6.647, 1.713], [8.299, 3.8, 1.604], [7.46, 8.097, 1.164], [8.881, 9.442, 6.58], [1.664, 7.532, 0.384], [9.807, 1.155, 7.889], [8.288, 9.294, 3.782], [1.086, 2.487, 5.54], [10.832, 10.185, 10.497], [8.236, 8.887, 9.268], [3.004, 2.633, 1.374], [9.767, 6.247, 10.219], [2.924, 0.566, 4.15]], "Ge": [[4.338, 4.058, 8.104], [0.12, 3.658, 0.55], [9.645, 4.508, 4.408], [6.276, 3.638, 5.654], [3.016, 10.541, 0.764], [0.225, 10.674, 2.977], [5.067, 9.717, 2.822]], "O": [[0.822, 3.433, 9.838], [9.245, 0.125, 3.452], [2.642, 7.039, 5.144], [1.018, 0.968, 4.062], [9.389, 5.258, 8.737], [6.713, 9.233, 2.691], [1.677, 9.419, 10.792], [3.356, 6.871, 0.112], [7.521, 10.213, 5.36], [2.807, 1.647, 5.679], [4.105, 9.812, 10.395], [6.086, 1.475, 9.777], [10.685, 8.619, 6.983], [3.474, 5.412, 2.727], [10.497, 10.862, 1.311], [7.288, 9.498, 10.772], [10.037, 5.12, 0.826], [8.319, 4.476, 3.278], [7.278, 4.348, 0.169], [2.593, 9.752, 5.293], [6.05, 6.783, 1.116], [2.275, 10.376, 2.415], [3.232, 2.751, 8.53], [10.279, 2.887, 4.702], [5.246, 8.38, 6.207], [9.009, 8.145, 5.027], [8.918, 8.271, 2.261], [1.506, 3.705, 1.642], [4.82, 10.682, 4.278], [10.859, 0.78, 9.394], [8.132, 7.044, 10.5], [4.984, 3.03, 6.802], [4.064, 8.285, 2.706], [7.215, 2.138, 1.742], [4.686, 3.232, 1.058], [1.239, 7.286, 2.119], [2.395, 0.425, 8.11], [0.501, 2.498, 7.373], [7.367, 2.321, 5.562], [9.981, 8.764, 9.849], [5.493, 3.822, 4.12], [2.039, 4.111, 5.139], [8.35, 10.515, 8.172], [10.028, 0.249, 6.238], [9.716, 2.621, 1.157], [8.476, 2.4, 8.093], [5.4, 4.376, 9.434], [2.777, 8.115, 7.955], [8.098, 7.962, 7.609], [3.526, 5.497, 7.557], [0.373, 9.154, 3.848], [4.73, 0.072, 1.595], [3.513, 2.1, 3.099], [5.295, 0.339, 7.228], [10.85, 5.664, 3.843], [0.706, 6.679, 9.96], [2.453, 1.286, 0.191], [9.166, 5.096, 5.967], [0.697, 5.906, 7.18], [5.784, 6.992, 9.002], [6.607, 5.035, 6.7]], "Zn": [[10.293, 7.414, 3.238], [3.593, 3.939, 4.027], [9.713, 6.865, 6.467], [8.915, 1.379, 4.988], [0.79, 7.614, 8.269], [8.279, 4.229, 7.543], [6.435, 7.009, 7.163], [0.116, 4.32, 8.148], [2.971, 9.738, 8.907], [0.716, 9.865, 5.806], [5.568, 2.416, 2.705], [8.744, 0.965, 1.697], [5.82, 10.696, 10.656], [2.221, 8.322, 3.563], [3.897, 6.92, 9.102], [1.556, 5.41, 2.74], [6.96, 1.167, 8.058]]}}, "structure_relaxed_by_dft": {"cubic_cell_side_angstrom": 10.839, "positions_angstrom": {"Ga": [[3.755, 1.381, 7.215], [2.128, 5.608, 6.147], [5.782, 10.101, 5.825], [6.001, 3.016, 10.653], [6.526, 5.944, 10.267], [1.575, 1.835, 9.057], [3.41, 8.31, 6.171], [4.317, 6.611, 1.731], [8.295, 3.811, 1.582], [7.446, 8.083, 1.166], [8.884, 9.417, 6.572], [1.672, 7.501, 0.395], [9.784, 1.166, 7.881], [8.284, 9.274, 3.766], [1.069, 2.467, 5.523], [10.81, 10.14, 10.46], [8.207, 8.847, 9.249], [3.005, 2.639, 1.363], [9.752, 6.262, 10.205], [2.93, 0.572, 4.144]], "Ge": [[4.328, 4.053, 8.084], [0.121, 3.659, 0.551], [9.597, 4.489, 4.409], [6.265, 3.62, 5.644], [3.015, 10.512, 0.752], [0.232, 10.656, 2.961], [5.057, 9.701, 2.808]], "O": [[0.836, 3.447, 9.818], [9.223, 0.132, 3.427], [2.635, 7.028, 5.118], [1.022, 0.981, 4.052], [9.365, 5.257, 8.73], [6.701, 9.203, 2.686], [1.687, 9.386, 10.761], [3.363, 6.832, 0.122], [7.529, 10.185, 5.346], [2.813, 1.663, 5.669], [4.119, 9.768, 10.371], [6.032, 1.481, 9.723], [10.67, 8.621, 6.964], [3.464, 5.385, 2.748], [10.47, 10.826, 1.294], [7.303, 9.515, 10.769], [9.995, 5.116, 0.846], [8.27, 4.447, 3.278], [7.283, 4.352, 0.143], [2.607, 9.746, 5.281], [6.047, 6.757, 1.123], [2.262, 10.363, 2.405], [3.233, 2.741, 8.533], [10.234, 2.867, 4.684], [5.25, 8.345, 6.161], [8.998, 8.089, 4.997], [8.925, 8.255, 2.239], [1.498, 3.694, 1.656], [4.829, 10.675, 4.265], [10.831, 0.78, 9.385], [8.101, 7.053, 10.458], [4.976, 3.006, 6.793], [4.046, 8.271, 2.694], [7.181, 2.13, 1.686], [4.676, 3.268, 1.049], [1.226, 7.262, 2.13], [2.373, 0.411, 8.078], [0.495, 2.498, 7.363], [7.315, 2.264, 5.557], [9.977, 8.704, 9.797], [5.484, 3.825, 4.112], [2.005, 4.103, 5.115], [8.332, 10.489, 8.162], [10.018, 0.261, 6.225], [9.695, 2.603, 1.135], [8.441, 2.403, 8.094], [5.385, 4.391, 9.415], [2.768, 8.089, 7.935], [8.09, 7.927, 7.577], [3.501, 5.484, 7.526], [0.373, 9.145, 3.86], [4.722, 0.088, 1.582], [3.521, 2.089, 3.085], [5.278, 0.305, 7.231], [10.814, 5.646, 3.87], [0.73, 6.634, 9.94], [2.45, 1.286, 0.172], [9.1, 5.066, 5.968], [0.664, 5.914, 7.154], [5.77, 7.017, 8.966], [6.562, 5.018, 6.709]], "Zn": [[10.262, 7.397, 3.276], [3.579, 3.906, 4.039], [9.689, 6.834, 6.458], [8.884, 1.369, 4.973], [0.776, 7.617, 8.269], [8.237, 4.228, 7.568], [6.419, 6.994, 7.124], [0.117, 4.319, 8.132], [2.986, 9.714, 8.881], [0.737, 9.879, 5.809], [5.565, 2.436, 2.693], [8.711, 0.95, 1.659], [5.819, 10.686, 10.63], [2.206, 8.301, 3.56], [3.886, 6.898, 9.091], [1.545, 5.387, 2.769], [6.936, 1.159, 8.028]]}}, "run_times": ["melt and quench on the learned potential PET-MAD-S 1.6 (with VASP's single points, to correct its pressure), 6 runs (103 to 105 atoms): 2,921 to 3,730 s each on 16 vCPUs (AMD EPYC).", "r²SCAN+rVV10 relaxation in VASP, 6 runs (103 to 105 atoms): 684 to 2,176 s each on 16 vCPUs (AMD EPYC, Intel Xeon).", "r²SCAN response to a field in VASP, 4 runs (103 to 105 atoms): 1,875 to 3,191 s each on 16 vCPUs (AMD EPYC, Intel Xeon).", "r²SCAN+rVV10 force constants in VASP, 4 runs (103 to 105 atoms): 1,246 to 1,959 s each on 16 vCPUs (AMD EPYC, Intel Xeon).", "r²SCAN+rVV10 elastic constants in VASP, 6 runs (103 to 105 atoms): 1,833 to 3,417 s each on 16 vCPUs (AMD EPYC, Intel Xeon).", "HSE06 levels in VASP, 4 runs (103 to 105 atoms): 246 to 457 s each on 16 vCPUs (AMD EPYC, Intel Xeon).", "r²SCAN optical spectrum in VASP, 4 runs (103 to 105 atoms): 1,686 to 2,236 s each on 16 vCPUs (AMD EPYC)."]}